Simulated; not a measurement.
{"formula": "V3Ni4Pt4", "space_group": "Immm", "property": "electric field gradients and quadrupole couplings", "method": {"name": "r²SCAN", "program": "our DFT code", "known_error": "These runs use our DFT code's usual PAW data, as the ground state did."}, "notes": ["The gradients are for atoms at rest. Vzz is the tensor's principal value of largest size. A coupling is the size of eQVzz/h, for the isotope's tabulated quadrupole moment Q (Stone, IAEA, INDC(NDS)-0833, 2021). A site's number counts its element's sites in the structure's order.", "Spin–orbit coupling is left out, which can move the gradients at and beside Pt. In our tests it moved some heavy elements' by next to nothing, and Bi's in Bi₂Se₃ by over half.", "The gradients are those of the magnetic state, whose order, uneven filling of the orbitals or slight distortion can give a site a gradient or an asymmetry that the structure's symmetry forbids. Where it makes a site's atoms differ, the largest is given. An NQR line leaves out the hyperfine field of that order, which would split it.", "The remaining notes are on the crystal's structure and ground state.", "r²SCAN can give a metal moments that are too large, or that the real one lacks, and can choose the wrong order."], "caution": "Some of these results are doubtful; see the notes after them.", "values": {"sites": {"V1": {"Vzz_1e21_V_per_m2": 2.2, "asymmetry": 0.29, "isotope": "51V", "quadrupole_coupling_size_MHz": 2.77, "highest_NQR_line_MHz": 0.589}, "V2": {"Vzz_1e21_V_per_m2": -0.35, "asymmetry": 0.99, "isotope": "51V", "quadrupole_coupling_size_MHz": 0.445, "highest_NQR_line_MHz": 0.085}, "Ni1": {"Vzz_1e21_V_per_m2": 2.15, "asymmetry": 0.15, "isotope": "61Ni", "quadrupole_coupling_size_MHz": 8.41, "highest_NQR_line_MHz": 4.22}, "Ni2": {"Vzz_1e21_V_per_m2": -1.8, "asymmetry": 0.0, "isotope": "61Ni", "quadrupole_coupling_size_MHz": 7.06, "highest_NQR_line_MHz": 3.53}, "Pt1": {"Vzz_1e21_V_per_m2": 10.8, "asymmetry": 0.19, "Vzz_axis": "along b"}, "Pt2": {"Vzz_1e21_V_per_m2": -9.39, "asymmetry": 0.9, "Vzz_axis": "along a (towards a neighbouring Pt)"}}}, "structure": {"cell": {"a": 2.666, "b": 3.646, "c": 29.178}, "sites": [["V", "2a", 0, 0, 0], ["V", "4i", 0, 0, 0.3641], ["Ni", "4i", 0, 0, 0.0935], ["Ni", "4i", 0, 0, 0.2698], ["Pt", "4i", 0, 0, 0.1823], ["Pt", "4i", 0, 0, 0.4521]], "relaxed_in": "r²SCAN", "starting_structure": "a calculated one from the Alexandria database"}, "ground_state": {"method": "r²SCAN", "program": "our DFT code", "energy_above_hull_meV_per_atom": 51, "magnetic_order": "ferromagnetic", "kind_of_order_is_decided_in_this_method": false}, "notes_on_the_results": {"notes": ["By Löwdin's projections in our DFT code, Pt1's d orbitals hold 8.92 electrons, and dxy + dx²−y² − (dxz + dyz)/2 − dz² is −0.01, with z along the axis of Vzz; Pt2's d orbitals hold 8.91 electrons, and dxy + dx²−y² − (dxz + dyz)/2 − dz² is +0.01, with z along the axis of Vzz. These counts move charge from anions to cations, so they compare only between sites with like neighbours, and to about 0.03 electron. A positive imbalance makes Vzz more positive, but uneven p orbitals, which aren't counted, often outweigh it.", "The gradient at Pt1 and Pt2 is what is left of large parts that cancel.", "The gradient at Ni1 and Ni2 is less sure than the known error says. In our repeats of gradients over 0.3 × 10²¹ V/m² that passed our other checks, our DFT code's and VASP's sizes differed by over a quarter at 17 of 48 sites of Ni, against 4% of the sites of most other elements.", "At V1, V2, Ni1 and Ni2, a coarser mesh of k-points may change the gradient by up to a quarter, or by 0.04 × 10²¹ V/m² where it is small.", "We haven't compared a gradient at Pt1 and Pt2 with measurement, so the known error doesn't cover it.", "Where the asymmetry is near 1, Vzz's sign and axis say little.", "The remaining notes are on the crystal's structure and ground state.", "The magnetic order is undecided, since the lowest states are too close to rank with confidence."]}, "run_times": {"this_property": ["Our DFT code, r²SCAN single point with electric field gradients (11 atoms, 1,568 k-points, spin-polarised): 2.6 min on 16 vCPUs (Intel Xeon).", "Our DFT code, r²SCAN single point with electric field gradients on a coarser k-mesh as a check (11 atoms, 640 k-points, spin-polarised): 5.6 min on 4 vCPUs (Intel Xeon).", "Our DFT code, r²SCAN single point (11 atoms, 640 k-points, spin-polarised): 72 s on 16 vCPUs (AMD EPYC).", "Together these used 83 vCPU-minutes."]}}